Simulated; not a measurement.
{"formula": "MgZn2S3", "space_group": "Imm2", "property": "point defect", "of": {"defect": "Al on Mg's site"}, "method": {"name": "r²SCAN supercell at one k-point, searched from several starting structures in PBEsol, corrected for its size, and set against HSE06's band edges", "program": "VASP 6.6.1, with our DFT code for the band edges and the permittivity, and pydefect 0.10.1 for the correction", "known_error": "Twenty donors' levels were 0.15 eV from measured ones on average, but the seven deeper than 0.1 eV were 0.4 off and the worst 1.4; formation energies were 0.5 eV off for Schottky and Frenkel pairs, nearly all in halides, and a like calculation of neutral oxygen vacancies was 0.8 eV off."}, "notes": ["Charges from +1 to −1 were calculated, in a supercell of 48 atoms whose images lie 9.5 Å apart. There, at one mean-value k-point, away from Γ, VASP relaxed twelve defect structures with PBEsol, and then, with r²SCAN, the best at each charge that the defect held. A relaxation stops, often at its first step in the second functional, once it is predicted to gain under 4 meV more in the first or 8 meV in the second, and that gain is counted. One that runs out of steps may have up to 50 meV left. The size correction (after Kumagai and Oba) uses a static permittivity of 7.7 to 7.9 by axis.", "The remaining notes are on the crystal's structure and ground state.", "The gap in r²SCAN is typically 20 to 30% too narrow, by our tests."], "caution": "Some of these results are doubtful; see the notes after them.", "structure": {"cell": {"a": 3.869, "b": 11.63, "c": 5.489}, "sites": [["Mg", "2a", 0, 0, 0], ["Zn", "4d", 0, 0.3315, 0.001], ["S", "2b", 0, 0.5, 0.2335], ["S", "4d", 0, 0.1716, 0.2585]], "relaxed_in": "r²SCAN", "starting_structure": "a calculated one from the Alexandria database"}, "values": {"host_band_gap_eV": 3.69, "stable_charges": [1, 0, -1], "transition_levels": [{"charges": "+1/0", "above_valence_band_eV": 3.64, "below_conduction_band_eV": 0.05, "kind": "shallow donor"}, {"charges": "0/-1", "above_valence_band_eV": 3.67, "below_conduction_band_eV": 0.02}], "formation_energy_with_fermi_level_at_valence_band_top_eV": {"+1": -2.31, "0": 1.33, "-1": 5.0}, "formation_energy_with_fermi_level_in_mid_gap_eV": -0.46, "growth_for_these_energies": {"favours_the_defect": "most", "chemical_potentials_from_elements_at_0_K_eV": {"Al": -0.28, "Mg": -1.39}, "in_equilibrium_with": ["the phases into which the crystal would decompose, in its place", "elemental Zn", "solid MgS from the Materials Project", "solid ZnS from the Materials Project", "solid ZnAl₂S₄ from the Materials Project"]}}, "ground_state": {"method": "r²SCAN", "program": "our DFT code", "energy_above_hull_meV_per_atom": 21, "magnetic_order": "none"}, "notes_on_the_results": {"notes": ["Aligned by the mean electrostatic potential, HSE06's valence-band top lies 0.46 eV below r²SCAN's, and its conduction-band bottom 0.14 eV above r²SCAN's, whose gap is 3.09 eV with the supercell's settings. Unless it is said below, a deep level stays put while those edges move, so its depth changes by that edge's shift.", "The level (+1/0) is shallow: no deeper state of its electron was found by a search that began in PBEsol, and a hydrogen-like model with a calculated band mass of 0.23 free-electron masses binds it by roughly 0.052 eV.", "At a charge of +1, it has 4 S at 2.29 Å, where Mg had 4 S at 2.44 Å. At a charge of −1, it has 4 S at 2.35 to 2.60 Å and 1 Zn at 2.46 Å, where Mg had 4 S at 2.44 Å, and lies 0.6 Å off the site, and one Zn atom has moved 1.3 Å towards the defect's site.", "These energies put the crystal 21 meV per atom above its competing phases of other formulas, which is within the functional's error, so it is taken as level with them, which narrows the chemical potentials' range or fixes them.", "With the Fermi level less than 2.31 eV above the valence-band top its energy is below zero, so it would form until it had pushed the Fermi level back.", "The level (0/−1) lies so near the conduction-band bottom that the charge −1 may not be stable. Only the nearest neighbours are listed, so longer bonds may be left out. HSE06 often makes so wide a gap too narrow, by a few tenths of an eV or, in the widest, by over 2 eV, so levels may lie further from one edge or both than is given, and one just inside the true gap may be missed. The edges' error also passes into the formation energies of charged states, and of those with a shallow or localised carrier.", "Another form of this crystal is 4 meV per atom lower, so this one may be unstable to a distortion that this supercell can't hold."]}, "run_times": {"this_property": ["Our DFT code, r²SCAN single point (6 atoms, 72 k-points): 8 s on 4 vCPUs (AMD EPYC).", "Our DFT code, HSE06 single point (6 atoms, 48 k-points): 18 s on 16 vCPUs (AMD EPYC).", "Our DFT code, r²SCAN single point with band energies (6 atoms, 144 k-points, bands at 4 k-points): 8 s on 4 vCPUs (AMD EPYC).", "Our DFT code, r²SCAN DFPT Γ-point phonons, permittivity and Born charges with their ground state (6 atoms, 72 k-points, further k-points of its own for the field's response): 30 s on 4 vCPUs (AMD EPYC).", "pydefect, finite-size charge corrections, 14 runs: 1 to 2 s each on 4 vCPUs, summing to 27 s.", "Its runs, timed or not, include those on the perfect crystal, and any on an element, but not those behind its hull of competing phases."]}}